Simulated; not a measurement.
{"formula": "RbLi3Cd4F12", "space_group": "Im-3", "property": "effective masses", "method": {"name": "r²SCAN without spin–orbit coupling or phonons, as the bare bands' conductivity masses, averaged over each edge's carriers at 300 K", "program": "The DFT code and BoltzTraP2 26.3.1", "known_error": "In our tests against HSE06 with spin–orbit coupling, r²SCAN's mean masses were 8% off for the electrons of 12 semiconductors and 13% off for the holes of nine, which were mostly too light."}, "notes": ["The distance to the next band is the least at one k-point, among the states within 0.1 eV of the edge.", "The remaining notes are on the crystal's structure and ground state.", "The gap of a halide in r²SCAN is typically 25 to 35% too narrow, by our tests."], "values": {"electron_mass_mₑ": 0.54, "electron_density_of_states_mass_mₑ": 0.53, "effective_density_of_conduction_states_at_300_K_per_cm3": 9.7e+18, "conduction_bottom_at": "Γ", "distance_to_the_next_conduction_band_eV": 3.49, "hole_mass_mₑ": 2.2, "hole_density_of_states_mass_mₑ": 5.3, "effective_density_of_valence_states_at_300_K_per_cm3": 3.1e+20, "valence_top_at": "H", "distance_to_the_next_valence_band_eV": 0.0}, "structure": {"cell": {"a": 8.139}, "sites": [["Rb", "2a", 0, 0, 0], ["Li", "6b", 0, 0.5, 0.5], ["Cd", "8c", 0.25, 0.25, 0.25], ["F", "24g", 0, 0.1656, 0.3233]], "relaxed_in": "r²SCAN", "starting_structure": "a calculated one from the Alexandria database"}, "ground_state": {"method": "r²SCAN", "program": "dft", "energy_above_hull_meV_per_atom": 72, "magnetic_order": "none"}, "notes_on_the_results": {"notes": ["Two bands meet at the valence top, to within 5 meV."]}, "run_times": {"this_property": ["r²SCAN single point with band energies, 2 runs (20 atoms, 32 k-points): 11 s (bands at 6 k-points) and 23 s (bands at 18 k-points) on 4 vCPUs (Intel Xeon).", "r²SCAN single point with band energies, 4 runs (20 atoms, 32 k-points): from 6 s (bands at 110 k-points) to 34 s (bands at 320 k-points) on 16 vCPUs, summing to 85 s.", "BoltzTraP2, band interpolation and Boltzmann transport (20 atoms, 5 bands, 352 irreducible k-points): 11 s on 4 vCPUs (AMD EPYC).", "Together these used 26 vCPU-minutes."]}}